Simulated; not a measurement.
{"formula": "BaAl(BO3)F2", "space_group": "P-62c", "property": "point defect", "of": {"defect": "Cl on O's site"}, "method": {"name": "r²SCAN supercell at one k-point, searched from several starting structures in PBEsol, corrected for its size, and set against HSE06's band edges", "program": "VASP 6.6.1, with our DFT code for the band edges and the permittivity, and pydefect 0.10.1 for the correction"}, "notes": ["Charges from +1 to −3 were calculated, in a supercell of 64 atoms whose images lie 9.8 Å apart. There, at one mean-value k-point, away from Γ, VASP relaxed 17 defect structures with PBEsol, and then, with r²SCAN, the best at each charge that the defect held. A relaxation stops, often at its first step in the second functional, once it is predicted to gain under 4 meV more in the first or 8 meV in the second, and that gain is counted. One that runs out of steps may have up to 50 meV left. The size correction (after Kumagai and Oba) uses a static permittivity of 8.7 to 9.3 by axis.", "Only the nearest neighbours are listed, so longer bonds may be left out.", "The remaining notes are on the crystal's structure and ground state.", "The gap in r²SCAN is typically 20 to 30% too narrow, by our tests."], "caution": "Some of these results are doubtful; see the notes after them.", "structure": {"cell": {"a": 4.887, "c": 9.372}, "sites": [["Ba", "2a", 0, 0, 0], ["Al", "2c", "1/3", "2/3", 0.25], ["B", "2d", "2/3", "1/3", 0.25], ["O", "6h", 0.3829, 0.0555, 0.25], ["F", "4f", "1/3", "2/3", 0.0538]], "relaxed_in": "r²SCAN", "starting_structure": "a calculated one from the Materials Project"}, "values": {"stable_charges": null, "transition_levels": null, "formation_energy_with_fermi_level_at_valence_band_top_eV": null, "formation_energy_with_fermi_level_in_mid_gap_eV": null}, "ground_state": {"method": "r²SCAN", "program": "our DFT code", "energy_above_hull_meV_per_atom": 0, "magnetic_order": "none"}, "notes_on_the_results": {"notes": ["The band edges are HSE06's, by our DFT code, 8.3 eV apart. Aligned by the mean electrostatic potential, HSE06's valence-band top lies 0.91 eV below r²SCAN's, and its conduction-band bottom 0.21 eV above r²SCAN's, whose gap is 7.18 eV with the supercell's settings. Unless it is said below, a deep level stays put while those edges move, so its depth changes by that edge's shift.", "The defect's levels aren't settled, since at a charge of −3 the whole cell rearranged. Started from the same rearrangement, the perfect supercell gains nothing that matters in PBEsol, so the rearrangement is the defect's own, and reaches too far for this cell.", "The study goes on without counting those runs of the defect, so none of the numbers below is settled. As the Fermi level rises through the gap, the defect's charge goes from +1 to −1, then −2. (+1/−1) lies 6.35 eV above the valence-band top and 1.95 eV below the conduction-band bottom. It takes more than one electron at once (negative U), and there the charge 0 lies 0.15 eV higher. (−1/−2) lies 7.93 eV above the valence-band top and 0.38 eV below the conduction-band bottom. A missing state could only deepen the donor level.", "At a charge of +1, it has 1 B at 1.85 Å and 1 Al at 2.37 Å, where O had 1 B at 1.37 Å and 1 Al at 1.79 Å. At a charge of −1, it has 2 Al at 2.22 to 2.54 Å, 4 O at 2.55 to 2.70 Å, 2 Ba at 2.75 to 2.91 Å and 1 B at 2.85 Å, where O had 1 B at 1.37 Å, 1 Al at 1.79 Å, 2 O at 2.38 Å and 2 Ba at 2.93 Å, and lies 0.9 Å off the site, and one O atom has moved 1.1 Å towards the defect's site. At a charge of −2, with one unpaired electron and 43% of the atoms' spin on one B, it has 2 Al at 2.23 to 2.51 Å, 4 O at 2.55 to 2.71 Å, 2 Ba at 2.76 to 2.91 Å and 1 B at 2.90 Å, where O had 1 B at 1.37 Å, 1 Al at 1.79 Å, 2 O at 2.38 Å and 2 Ba at 2.93 Å, and lies 0.9 Å off the site, and one O atom has moved 1.1 Å towards the defect's site.", "Formation energy, not settled: 3.13 eV with the Fermi level in mid-gap (−1.03 eV at the valence-band top and 3.00 eV at the conduction-band bottom), under the conditions of growth that favour the defect most, with chemical potentials, counted from the elements at 0 K, of −2.94 eV for Cl and −4.34 eV for O, in equilibrium with solid Al₆(BO₃)₅F₃ from the Materials Project, solid Al₂O₃ from the Materials Project, solid B₆O from the Materials Project, solid Ba₃Al₂F₁₂ from the Materials Project and solid BaClF from the Materials Project. Where the energy is below zero, the defect would form until it had moved the Fermi level.", "At a charge of −1 the defect can capture a hole from the valence-band top, which frees 6.20 eV. Its luminescence isn't settled, since its levels aren't, so these numbers are only for information. The atoms then move, by 11.6 amu^½ Å in mass-weighted distance, and give 3.08 eV to phonons, so the emission peaks at 3.12 eV. Of that relaxation, 0.56 eV is the correction for the cell's size, mostly for the ions' polarisation beyond it. The motion and its forces are only those within the cell. By the forces that set off that motion, the phonons' mean energy is 60 meV, and so the Huang–Rhys factor is 51. That makes the band 1.01 eV wide at half its height in the cold, and 1.12 eV at 300 K. The two states' parabolas cross 0.79 eV up, which is the classical barrier to capture without light. Any error in HSE06's gap passes into these energies. This capture is at the level (0/−1), 6.20 eV above the valence-band top and 2.10 eV below the conduction-band bottom. That isn't among the levels above, since the state at a charge of 0 misses being stable by 0.15 eV where it comes nearest. In that state, with one unpaired electron and 57% of the atoms' spin on one B, it has 1 B at 2.09 Å, 1 Al at 2.18 Å and 2 Ba at 3.01 Å, where O had 1 B at 1.37 Å, 1 Al at 1.79 Å and 2 Ba at 2.93 Å.", "At a charge of −3 at least one starting structure didn't settle, or rearranged the whole cell, and is left out.", "These further numbers aren't settled. Another state at a charge of −3 isn't counted, since the whole cell rearranged. If it is counted, then by r²SCAN's own states, at +1, 0, −1, −2 and −3, (−1/−3) lies 0.52 eV below the conduction-band bottom."], "on_the_method": {"known_error": "Twenty donors' levels were 0.15 eV from measured ones on average, but the seven deeper than 0.1 eV were 0.4 off and the worst 1.4; formation energies were 0.5 eV off for Schottky and Frenkel pairs, nearly all in halides, and a like calculation of neutral oxygen vacancies was 0.8 eV off."}}, "run_times": {"this_property": ["Our DFT code, r²SCAN single point (16 atoms, 75 k-points): 14 s on 4 vCPUs (Intel Xeon).", "Our DFT code, HSE06 single point with band energies (16 atoms, 32 k-points, bands at 2 k-points): 30 s on 16 vCPUs (Intel Xeon).", "Our DFT code, r²SCAN single point with band energies (16 atoms, 108 k-points, bands at 4 k-points): 19 s on 4 vCPUs (Intel Xeon).", "Our DFT code, r²SCAN DFPT Γ-point phonons, permittivity and Born charges with their ground state (16 atoms, 75 k-points, further k-points of its own for the field's response): 27 s on 16 vCPUs (AMD EPYC).", "pydefect, finite-size charge corrections, 21 runs: 1 to 3 s each on 4 vCPUs (AMD EPYC), summing to 40 s.", "Its runs, timed or not, include those on the perfect crystal, and any on an element, but not those behind its hull of competing phases."]}}